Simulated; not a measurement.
{"material": "amorphous SiO₂/largely crystalline HfO₂ with an oxide layer of 75% Ba and 25% Gd", "family": "dipole layers between amorphous silica and largely crystalline hafnia", "design": {"dopant": "Gd", "codopant": "Ba", "share": 75}, "added_cations_1e14_per_cm2": {"Ba": 5.44, "Gd": 1.81}, "method": "Learned potentials made this structure. NEP89 quenched the two films, and PET-MAD relaxed them, and then, with every mass set to 25 u, melted the middle of the stack at 5000 K, held it at 3200 K for 4.5 ps, cooled it to 1400 K in 9 ps and then to 100 K, and relaxed it. r²SCAN in VASP at 420 eV (PAW, Γ point, dipole correction) then relaxed it for up to 12 steps, towards 0.12 eV/Å. Atoms tagged 0 stayed where the potentials put them, and those tagged 2 moved as one body. A threshold shift is the vacuum step of a blank, which is the same stack with a layer of HfO₂, less this stack's. The learned potential is poor for open 4f shells, so it melted Y in place of Gd, and only the DFT relaxation tells the two apart. There Gd is trivalent, with its 4f electrons held in the core, so their levels are left out of the gap. Our DFT code has no PAW file of Eu, Gd or Yb with 4f in the core, so VASP calculated these cells. The undoped ones are our DFT code's.", "check_against_measurements": "This method missed its check: for six elements, differences between mean shifts were 0.32 V off, where 0.25 was allowed and predicting no change gives 0.44. That supports a large change's direction, and not its size. The other quantities are unchecked. No measured shift was compared for Ba. Measured with Gd alone, in other stacks: about −0.35 V from a cap of unknown dose, though +0.11 V without the gate's silicon overlayer (Caraveo-Frescas et al., Applied Physics Letters, 2012).", "limits": "There is no silicon channel, gate metal or fixed charge, and the layer was put at the interface by hand. The potentials have no explicit long-range electrostatics. PET-MAD's energies favour large dipoles more than r²SCAN's do, so it probably exaggerates differences between layers. The slab's free faces can set its gap. The melt's height is fixed by an assumed volume for each oxide, which the added thickness mostly repeats.", "note": "This is one small glass. Its step scatters from glass to glass by 0.6 to 1.2 V, depending on the layer, so only the mean of many is a prediction. A state's shares are of its weight inside VASP's PAW spheres, and another division would give other shares.", "zero_of_the_shifts": "The blank only adds HfO₂ to HfO₂, which should shift nothing, yet its vacuum step lies 0.26 ± 0.05 V from that of the stack with no layer, for an unknown cause. So the zero of these shifts is unsure by about that much, and those from the blank were mostly more negative than the measured ones.", "threshold_shift_of_all_cells_V": {"mean": -1.005, "standard_error": 0.079, "cells": 126, "mean_from_the_stack_with_no_layer": -0.74}, "r2SCAN": {"vacuum_step_hafnia_less_silica_eV": -0.488, "slab_gap_eV": 2.946, "highest_filled_state_shares": {"O": 0.98, "Si": 0.02, "Hf": 0.0, "Ba": 0.0, "Gd": 0.0}, "lowest_empty_state_shares": {"O": 0.27, "Si": 0.02, "Hf": 0.51, "Ba": 0.17, "Gd": 0.02}, "threshold_shift_V": -1.097, "largest_force_left_eV_per_angstrom": 0.237, "dopants": {"Ba": {"effective_coordination_number": 4.86, "oxygen_bond_angstrom": 2.691, "share_of_its_oxygens_on_Si": 0.75, "share_of_its_oxygens_on_Hf": 0.38}, "Gd": {"effective_coordination_number": 4.45, "oxygen_bond_angstrom": 2.221, "share_of_its_oxygens_on_Si": 0.67, "share_of_its_oxygens_on_Hf": 0.33}}, "Si_O_Si_bridges": 40, "oxygens_on_one_Si": 16, "O_O_bonds": 0}, "structure_from_the_learned_potentials": {"cell_angstrom": [10.5, 10.5, 30.0], "elements": "O O Si O O O O Si O O O Si O O O Si O Si Si O O O O O O O Si O Si Si O O O Si O O Si O Si O Si O O O O Si O O Si O Si O O O O Si O O Si O O Si Si O O Si Si O Si Si O O O Hf O Hf O Hf Hf Hf Hf Hf O O O O O Hf O O O O O O O Hf O Hf O Hf O Hf O O Hf O Hf O Hf O O O Hf O O O O Hf O O O O O Hf O Hf Hf O O O Hf O Hf O O O O Hf O Hf O O O O O Ba Ba Ba O Ba O O Ba Gd O O Ba O O O Gd", "tags": "01110110011110011111010011011001010100000110011000001100011110110000110111122212122222121112121122212221112212111122212212121121121111112222212111111111111111111", "positions_angstrom": [[8.967, 6.445, 8.469], [10.261, 10.498, 13.692], [1.212, 3.318, 12.183], [5.028, 6.828, 10.01], [9.405, 0.626, 8.355], [2.279, 5.425, 16.126], [9.118, 4.874, 10.558], [9.169, 3.607, 6.6], [5.308, 5.463, 5.641], [7.269, 0.185, 9.91], [4.398, 8.607, 16.942], [10.386, 5.976, 13.286], [5.827, 7.911, 12.265], [7.286, 8.563, 8.233], [1.901, 3.538, 7.882], [9.654, 1.033, 12.649], [6.48, 2.749, 9.437], [2.001, 4.294, 9.287], [8.871, 0.023, 9.738], [2.798, 9.612, 10.012], [4.008, 9.13, 7.722], [3.526, 4.848, 9.546], [6.119, 5.39, 8.074], [0.86, 5.498, 9.142], [5.907, 8.355, 14.752], [7.193, 8.143, 17.024], [3.455, 10.267, 8.717], [7.644, 3.215, 12.104], [4.808, 8.066, 13.572], [6.698, 5.622, 6.522], [3.082, 10.198, 5.56], [5.754, 1.312, 11.645], [2.336, 0.606, 7.893], [6.786, 2.015, 12.734], [7.866, 4.524, 6.175], [1.015, 4.799, 12.903], [9.377, 0.523, 6.728], [7.292, 7.122, 6.166], [1.704, 3.716, 6.279], [3.676, 7.601, 5.426], [1.979, 0.696, 6.298], [9.599, 0.511, 11.102], [8.835, 5.367, 13.068], [3.804, 6.419, 7.606], [4.608, 0.813, 9.24], [5.908, 8.914, 16.348], [0.091, 7.22, 12.296], [8.884, 2.026, 6.276], [8.414, 7.812, 9.143], [9.402, 3.874, 8.185], [4.685, 5.792, 8.797], [0.396, 0.261, 6.151], [1.463, 3.471, 10.57], [3.769, 9.257, 13.284], [2.661, 4.949, 5.716], [9.754, 5.168, 9.09], [0.123, 4.007, 5.918], [10.335, 6.521, 14.8], [8.07, 4.704, 11.778], [6.613, 5.443, 11.644], [7.634, 7.466, 10.54], [7.172, 8.71, 6.599], [2.145, 4.241, 17.179], [6.374, 10.476, 16.22], [8.358, 9.813, 6.23], [4.127, 9.036, 6.105], [3.829, 6.07, 6.023], [2.122, 2.226, 5.723], [6.231, 6.899, 11.084], [6.027, 1.347, 9.9], [5.762, 9.239, 5.933], [9.429, 8.947, 9.651], [2.019, 9.766, 18.913], [7.305, 3.159, 19.026], [3.668, 1.237, 15.169], [3.864, 9.407, 23.039], [0.362, 5.526, 24.519], [2.111, 1.571, 24.142], [3.928, 8.434, 19.11], [7.359, 4.163, 23.049], [5.642, 5.824, 20.451], [2.112, 6.823, 24.147], [9.102, 5.574, 22.567], [7.364, 7.971, 24.574], [9.099, 0.323, 22.556], [0.361, 7.969, 24.57], [3.856, 9.659, 20.824], [0.361, 4.16, 23.044], [5.445, 1.887, 18.717], [3.91, 1.687, 20.732], [9.032, 4.462, 18.892], [5.614, 8.293, 22.758], [5.622, 4.418, 19.004], [2.11, 5.572, 22.564], [0.328, 9.657, 20.926], [0.381, 8.436, 19.34], [7.359, 2.718, 24.572], [7.361, 9.409, 23.039], [9.108, 3.047, 22.756], [9.106, 5.793, 20.442], [9.11, 8.293, 22.755], [0.36, 9.408, 23.041], [7.356, 0.276, 24.514], [2.204, 4.643, 18.814], [7.371, 8.368, 19.138], [2.101, 2.114, 19.068], [9.107, 1.573, 24.142], [5.61, 3.047, 22.758], [2.113, 0.598, 20.442], [5.613, 5.575, 22.566], [7.324, 1.691, 20.49], [2.063, 7.311, 18.767], [0.288, 3.111, 19.219], [7.418, 9.659, 20.867], [3.863, 0.273, 24.512], [2.113, 3.044, 22.753], [0.362, 2.716, 24.565], [9.075, 0.548, 20.407], [5.608, 0.324, 22.554], [3.862, 7.968, 24.57], [7.389, 4.435, 20.886], [2.112, 8.294, 22.755], [0.693, 3.486, 17.158], [5.613, 6.822, 24.152], [5.691, 9.688, 18.968], [3.893, 3.155, 19.292], [5.609, 1.569, 24.142], [0.384, 6.967, 20.738], [3.806, 4.454, 20.895], [0.353, 0.276, 24.512], [5.608, 0.543, 20.42], [9.167, 1.924, 18.78], [2.136, 5.911, 20.435], [9.18, 9.716, 18.832], [3.829, 6.979, 20.625], [0.38, 4.425, 20.821], [7.358, 5.526, 24.529], [9.11, 6.824, 24.151], [3.858, 2.716, 24.572], [3.862, 4.16, 23.046], [2.108, 0.321, 22.559], [3.565, 3.374, 17.118], [3.861, 5.526, 24.521], [7.43, 6.953, 20.628], [3.924, 6.75, 13.785], [2.316, 7.634, 11.099], [8.576, 8.586, 13.104], [3.743, 4.325, 14.342], [0.295, 1.647, 20.695], [8.866, 0.953, 16.432], [5.616, 7.201, 18.963], [5.804, 2.339, 13.966], [8.682, 5.621, 16.6], [3.88, 0.944, 13.191], [2.529, 2.64, 12.771], [7.283, 2.984, 16.98], [2.19, 7.875, 15.652], [10.362, 2.496, 12.564], [8.045, 1.031, 13.17], [9.233, 7.172, 18.787], [5.274, 1.834, 16.392]]}, "structure_after_r2SCAN": {"cell_angstrom": [10.5, 10.5, 30.0], "elements": "O O Si O O O O Si O O O Si O O O Si O Si Si O O O O O O O Si O Si Si O O O Si O O Si O Si O Si O O O O Si O O Si O Si O O O O Si O O Si O O Si Si O O Si Si O Si Si O O O Hf O Hf O Hf Hf Hf Hf Hf O O O O O Hf O O O O O O O Hf O Hf O Hf O Hf O O Hf O Hf O Hf O O O Hf O O O O Hf O O O O O Hf O Hf Hf O O O Hf O Hf O O O O Hf O Hf O O O O O Ba Ba Ba O Ba O O Ba Gd O O Ba O O O Gd", "tags": "01110110011110011111010011011001010100000110011000001100011110110000110111122212122222121112121122212221112212111122212212121121121111112222212111111111111111111", "positions_angstrom": [[8.967, 6.445, 8.469], [10.287, 10.433, 13.651], [1.247, 3.301, 12.164], [5.047, 6.808, 10.001], [9.405, 0.626, 8.355], [2.465, 5.172, 15.874], [9.13, 4.89, 10.558], [9.169, 3.607, 6.6], [5.308, 5.463, 5.641], [7.285, 0.206, 9.887], [4.605, 8.431, 16.756], [10.414, 5.966, 13.208], [5.854, 8.0, 12.134], [7.286, 8.563, 8.233], [1.901, 3.538, 7.882], [9.713, 0.988, 12.606], [6.447, 2.774, 9.405], [1.995, 4.286, 9.29], [8.885, 0.027, 9.734], [2.825, 9.622, 10.033], [4.008, 9.13, 7.722], [3.515, 4.859, 9.548], [6.119, 5.39, 8.074], [0.86, 5.498, 9.142], [5.958, 8.108, 14.578], [7.4, 7.909, 16.759], [3.455, 10.267, 8.717], [7.711, 3.184, 12.013], [4.813, 7.968, 13.419], [6.698, 5.622, 6.522], [3.082, 10.198, 5.56], [5.791, 1.306, 11.607], [2.336, 0.606, 7.893], [6.863, 1.993, 12.664], [7.866, 4.524, 6.175], [1.027, 4.809, 12.793], [9.377, 0.523, 6.728], [7.292, 7.122, 6.166], [1.704, 3.716, 6.279], [3.676, 7.601, 5.426], [1.979, 0.696, 6.298], [9.674, 0.535, 11.046], [8.866, 5.301, 13.094], [3.804, 6.419, 7.606], [4.608, 0.813, 9.24], [6.109, 8.716, 16.143], [0.0, 7.203, 12.192], [8.884, 2.026, 6.276], [8.414, 7.812, 9.143], [9.402, 3.874, 8.185], [4.685, 5.792, 8.797], [0.396, 0.261, 6.151], [1.457, 3.422, 10.538], [3.721, 9.119, 13.21], [2.661, 4.949, 5.716], [9.754, 5.168, 9.09], [0.123, 4.007, 5.918], [10.451, 6.522, 14.717], [8.095, 4.697, 11.778], [6.631, 5.454, 11.708], [7.671, 7.415, 10.524], [7.172, 8.71, 6.599], [2.36, 3.973, 16.917], [6.65, 10.242, 15.909], [8.358, 9.813, 6.23], [4.127, 9.036, 6.105], [3.829, 6.07, 6.023], [2.122, 2.226, 5.723], [6.259, 6.887, 11.06], [6.036, 1.361, 9.865], [5.762, 9.239, 5.933], [9.424, 8.952, 9.642], [2.259, 9.539, 18.629], [7.573, 2.931, 18.787], [3.858, 0.992, 14.949], [4.132, 9.176, 22.735], [0.63, 5.295, 24.214], [2.379, 1.34, 23.838], [4.187, 8.202, 18.862], [7.627, 3.932, 22.745], [5.897, 5.592, 20.163], [2.38, 6.592, 23.843], [9.37, 5.342, 22.263], [7.632, 7.74, 24.269], [9.368, 0.092, 22.251], [0.63, 7.738, 24.265], [4.122, 9.434, 20.533], [0.629, 3.929, 22.74], [5.726, 1.68, 18.476], [4.173, 1.45, 20.442], [9.305, 4.245, 18.63], [5.882, 8.062, 22.454], [5.884, 4.201, 18.72], [2.378, 5.341, 22.259], [0.589, 9.43, 20.637], [0.633, 8.21, 19.073], [7.627, 2.487, 24.267], [7.629, 9.178, 22.735], [9.376, 2.816, 22.451], [9.371, 5.573, 20.16], [9.379, 8.062, 22.451], [0.628, 9.177, 22.736], [7.624, 0.045, 24.209], [2.407, 4.4, 18.543], [7.633, 8.143, 18.876], [2.368, 1.884, 18.806], [9.375, 1.341, 23.837], [5.878, 2.815, 22.453], [2.375, 0.369, 20.152], [5.881, 5.344, 22.261], [7.588, 1.447, 20.224], [2.325, 7.081, 18.5], [0.554, 2.884, 18.968], [7.695, 9.421, 20.575], [4.131, 0.042, 24.208], [2.381, 2.812, 22.448], [0.63, 2.485, 24.26], [9.341, 0.321, 20.131], [5.877, 0.092, 22.249], [4.13, 7.737, 24.265], [7.65, 4.2, 20.594], [2.38, 8.062, 22.451], [0.931, 3.18, 16.897], [5.881, 6.591, 23.847], [5.971, 9.472, 18.684], [4.154, 2.923, 19.023], [5.877, 1.338, 23.838], [0.643, 6.733, 20.448], [4.061, 4.223, 20.597], [0.621, 0.044, 24.208], [5.873, 0.322, 20.138], [9.417, 1.718, 18.552], [2.388, 5.678, 20.15], [9.452, 9.502, 18.546], [4.085, 6.734, 20.34], [0.647, 4.2, 20.548], [7.626, 5.295, 24.225], [9.378, 6.592, 23.847], [4.126, 2.484, 24.267], [4.13, 3.929, 22.742], [2.376, 0.09, 22.255], [3.81, 3.16, 16.872], [4.129, 5.294, 24.217], [7.688, 6.708, 20.337], [3.959, 6.62, 13.47], [2.266, 7.598, 11.091], [8.515, 8.535, 13.215], [4.057, 4.254, 14.138], [0.564, 1.413, 20.41], [9.21, 0.826, 16.196], [5.875, 6.987, 18.702], [5.971, 2.376, 13.926], [8.773, 5.402, 16.371], [3.832, 0.802, 12.951], [2.586, 2.653, 12.732], [7.574, 2.792, 16.748], [2.329, 7.649, 15.6], [10.429, 2.449, 12.598], [8.094, 0.974, 13.076], [9.475, 6.962, 18.524], [5.512, 1.61, 16.153]]}, "run_times": ["melt and quench of 2 cells with the learned potential PET-MAD, 64 runs (161 atoms): 1,948 to 7,378 s each on 4 vCPUs (AMD EPYC, Intel Xeon).", "r²SCAN relaxation in VASP, 126 runs (161 atoms): 1,208 to 7,001 s each on 16 vCPUs (AMD EPYC, Intel Xeon).", "HSE06 single point in VASP, 4 runs (161 atoms): 1,937 to 2,268 s each on 16 vCPUs (AMD EPYC)."]}